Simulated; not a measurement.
{"formula": "LiNd2HO3", "space_group": "Immm", "property": "band gap under pressure", "method": {"name": "r²SCAN, from cells of slightly less and more volume with the shape and atoms relaxed, at 0 K", "program": "our DFT code", "known_error": "In our tests of r²SCAN on nine mostly stiff crystals without moments, the gap's dE/d ln V was on average 1.0 eV from the measured one and its dE/dP 7 meV per GPa, though a soft crystal's error per GPa can be many times that; none of those tests used our PAW files with 4f in the core."}, "notes": ["With 4f held in the core, the band edges are those of the other electrons, and the real crystal may have a 4f level between them.", "The remaining notes are on the crystal's structure and ground state.", "Nd is calculated as trivalent, with its 4f electrons held in the core, so their moment and levels are left out. Its PAW file is pslibrary's, regenerated with an added f projector that was set by agreement with VASP.", "The gap in r²SCAN is usually too narrow, but the 4f levels that are left out, above all Pr's and Tb's, can really lie inside a wide gap, and make the real one narrower still."], "caution": "Some of these results are doubtful; see the notes after them.", "structure": {"cell": {"a": 3.488, "b": 3.685, "c": 12.669}, "sites": [["Li", "2a", 0, 0, 0], ["Nd", "4i", 0, 0, 0.3642], ["O", "2d", 0.5, 0, 0.5], ["O", "4i", 0, 0, 0.176], ["H", "2b", 0, 0.5, 0.5]], "relaxed_in": "r²SCAN", "starting_structure": "a calculated one from the Materials Project"}, "values": {"gap_slope_with_pressure_meV_per_GPa": 2.3, "gap_slope_with_log_volume_eV": -0.34, "least_direct_gap_slope_with_log_volume_eV": -1.55, "hydrostatic_bulk_modulus_GPa": 146}, "ground_state": {"method": "r²SCAN", "program": "our DFT code", "energy_above_hull_meV_per_atom": 0, "band_gap_eV": 2.34, "magnetic_order_without_4f_moments": "none"}, "notes_on_the_results": {"notes": ["With 2% less and more volume (steps of 0.02 in ln V), and the shape and atoms relaxed, the pressure changes by +3.04 and −2.78 GPa, which is a bulk modulus of 146 GPa. Each 1% of volume changes a by 0.34%, b by 0.38% and c by 0.28%.", "The r²SCAN gap changes by +6 meV when squeezed and by −7 meV when stretched, so dE/d ln V is −0.34 eV and dE/dP is 2.3 meV per GPa.", "The least direct gap changes by +31 meV when squeezed and by −31 meV when stretched, so its dE/d ln V is −1.55 eV and its dE/dP is 10.6 meV per GPa.", "A slope of under 1 eV in the volume is within the method's error, so even its sign is unsure."]}, "run_times": {"this_property": ["Our DFT code, r²SCAN relaxation in a fixed cell, 5 runs (7 atoms, 480 k-points): from 6 s (1 step) to 11 s (4 steps) on 16 vCPUs (AMD EPYC), summing to 43 s.", "Our DFT code, r²SCAN relaxation in a fixed cell (7 atoms, 480 k-points, 2 steps): 16 s on 4 vCPUs (AMD EPYC).", "Our DFT code, r²SCAN single point with band energies, 3 runs (7 atoms): from 7 s to 8 s (both of those: 144 k-points, bands at 64 k-points) on 4 vCPUs (AMD EPYC), summing to 23 s.", "Together these used 14 vCPU-minutes."]}}